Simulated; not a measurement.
{"material": "amorphous SiO₂/largely crystalline HfO₂ with an oxide layer of 50% Bi and 50% Ca", "family": "dipole layers between amorphous silica and largely crystalline hafnia", "design": {"dopant": "Ca", "codopant": "Bi", "share": 50}, "added_cations_1e14_per_cm2": {"Bi": 3.63, "Ca": 3.63}, "method": "Learned potentials made this structure. NEP89 quenched the two films, and PET-MAD relaxed them, and then, with every mass set to 25 u, melted the middle of the stack at 5000 K, held it at 3200 K for 4.5 ps, cooled it to 1400 K in 9 ps and then to 100 K, and relaxed it. r²SCAN at 500 eV (PAW, Γ point, dipole correction) then relaxed it for up to 12 steps, towards 0.12 eV/Å. Atoms tagged 0 stayed where the potentials put them, and those tagged 2 moved as one body. The undoped stacks' and crystalline oxides' values were calculated beforehand in the DFT code, with the same PAW files. A threshold shift is the vacuum step of a blank, which is the same stack with a layer of HfO₂, less this stack's.", "check_against_measurements": "This method missed its check: for six elements, differences between mean shifts were 0.32 V off, where 0.25 was allowed and predicting no change gives 0.44. That supports a large change's direction, and not its size. The other quantities are unchecked. No measured shift was compared for Bi. No measured shift was compared for Ca.", "limits": "There is no silicon channel, gate metal or fixed charge, and the layer was put at the interface by hand. The potentials have no explicit long-range electrostatics. PET-MAD's energies favour large dipoles more than r²SCAN's do, so it probably exaggerates differences between layers. The slab's free faces can set its gap. The melt's height is fixed by an assumed volume for each oxide, which the added thickness mostly repeats.", "note": "This is one small glass. Its step scatters from glass to glass by 0.6 to 1.2 V, depending on the layer, so only the mean of many is a prediction. A state's shares are as the DFT code divides it among the atoms, and another division would give other shares.", "zero_of_the_shifts": "The blank only adds HfO₂ to HfO₂, which should shift nothing, yet its vacuum step lies 0.26 ± 0.05 V from that of the stack with no layer, for an unknown cause. So the zero of these shifts is unsure by about that much, and those from the blank were mostly more negative than the measured ones.", "threshold_shift_of_all_cells_V": {"mean": -0.897, "standard_error": 0.081, "cells": 127, "mean_from_the_stack_with_no_layer": -0.626}, "r2SCAN": {"vacuum_step_hafnia_less_silica_eV": -0.048, "slab_gap_eV": 3.434, "highest_filled_state_shares": {"O": 0.96, "Si": 0.0, "Hf": 0.04, "Ca": 0.0, "Bi": 0.0}, "lowest_empty_state_shares": {"O": 0.45, "Si": 0.02, "Hf": 0.06, "Ca": 0.07, "Bi": 0.4}, "threshold_shift_V": -1.876, "largest_force_left_eV_per_angstrom": 0.068, "dopants": {"Bi": {"effective_coordination_number": 3.51, "oxygen_bond_angstrom": 2.18, "share_of_its_oxygens_on_Si": 0.43, "share_of_its_oxygens_on_Hf": 0.57}, "Ca": {"effective_coordination_number": 5.09, "oxygen_bond_angstrom": 2.407, "share_of_its_oxygens_on_Si": 0.45, "share_of_its_oxygens_on_Hf": 0.65}}, "Si_O_Si_bridges": 42, "oxygens_on_one_Si": 12, "O_O_bonds": 0}, "structure_from_the_learned_potentials": {"cell_angstrom": [10.5, 10.5, 29.0], "elements": "O O O O O Si O Si O O O O Si O Si O Si O Si O O O O Si O Si Si Si O Si O O O Si O Si Si O Si Si O O Si O O Si O Si O O O O O O O Si Si O O O O Si O O O O O O Si O O Si O O O O Hf O Hf Hf Hf Hf O O O O O O O Hf O O O O O O Hf O Hf Hf O O O O O O Hf O O O O Hf O Hf O O O Hf O Hf O O O O Hf O O O O O Hf Hf Hf O O Hf Hf O O Hf O Hf Hf Hf Ca Bi Ca O O O Ca O O Bi O O O O Bi Ca Bi O", "tags": "111010001010100110011111111010010001111111010010001100111010000001000010112111222221212221211121221211112122112121212222221122122212111112112112111111111111111111", "positions_angstrom": [[4.222, 1.991, 10.212], [2.278, 7.919, 10.062], [4.505, 6.355, 11.766], [7.817, 4.798, 8.035], [9.973, 5.858, 12.218], [1.522, 1.25, 6.284], [5.402, 3.393, 7.778], [4.64, 0.647, 6.415], [9.104, 0.857, 15.791], [2.52, 8.545, 5.464], [3.966, 4.738, 9.8], [1.077, 5.396, 6.765], [4.699, 0.638, 9.531], [9.558, 6.74, 7.996], [8.636, 4.002, 6.878], [9.004, 1.164, 8.779], [1.024, 5.849, 12.753], [3.071, 0.876, 6.17], [10.462, 2.067, 8.637], [4.88, 8.802, 12.63], [1.512, 7.393, 12.602], [8.202, 6.956, 10.08], [2.371, 9.687, 12.165], [8.822, 8.32, 10.786], [9.868, 3.396, 12.185], [1.521, 8.471, 11.403], [8.008, 0.511, 9.872], [1.106, 8.886, 6.181], [8.282, 9.448, 9.772], [4.436, 5.568, 5.783], [0.708, 10.421, 5.721], [0.372, 2.099, 10.22], [4.964, 9.688, 5.781], [10.241, 6.297, 6.576], [1.336, 2.779, 5.678], [6.806, 6.018, 14.992], [3.706, 5.027, 11.368], [8.474, 1.306, 11.263], [3.782, 9.909, 13.066], [9.971, 1.9, 11.629], [2.103, 5.033, 11.801], [9.45, 4.78, 9.928], [2.011, 4.146, 6.311], [10.468, 8.644, 10.932], [1.316, 8.785, 7.808], [4.153, 4.334, 8.262], [0.17, 1.061, 12.798], [5.995, 3.208, 6.254], [0.04, 7.7, 5.798], [4.352, 5.691, 7.404], [8.222, 8.53, 12.248], [5.762, 1.206, 15.906], [7.597, 3.036, 6.148], [9.241, 5.176, 5.909], [3.439, 10.047, 9.538], [9.05, 4.653, 11.52], [4.918, 7.242, 13.067], [9.753, 3.099, 7.62], [3.84, 7.004, 14.237], [5.626, 4.54, 5.389], [3.855, 8.33, 7.703], [4.02, 8.399, 6.073], [4.667, 7.1, 5.337], [5.421, 1.825, 5.649], [1.115, 1.322, 7.829], [6.359, 0.663, 10.044], [2.792, 3.655, 7.664], [5.012, 0.698, 7.999], [2.661, 8.774, 8.725], [3.067, 4.83, 5.269], [4.25, 3.742, 12.212], [8.626, 5.834, 8.964], [4.383, 0.856, 12.619], [3.603, 3.305, 16.538], [2.147, 1.772, 23.73], [4.086, 8.428, 17.381], [2.053, 1.116, 18.394], [3.59, 5.864, 16.584], [7.396, 8.17, 23.303], [2.145, 5.584, 22.208], [0.396, 8.171, 23.306], [0.397, 2.92, 23.305], [7.397, 6.697, 21.915], [5.874, 7.857, 19.385], [0.396, 9.422, 21.721], [8.008, 8.909, 15.268], [0.397, 1.449, 21.915], [5.647, 7.025, 23.729], [0.397, 4.172, 21.722], [6.0, 1.311, 18.328], [9.144, 9.464, 23.676], [0.32, 10.376, 17.975], [3.554, 5.944, 19.128], [1.05, 7.593, 19.282], [9.145, 1.772, 23.729], [1.97, 2.946, 18.942], [3.897, 8.17, 23.306], [7.395, 1.447, 21.915], [3.707, 1.437, 15.707], [5.646, 5.584, 22.207], [10.135, 7.414, 16.527], [6.348, 6.925, 16.262], [1.818, 1.104, 16.378], [8.916, 4.95, 17.473], [2.146, 7.023, 23.731], [8.417, 5.781, 14.823], [5.645, 0.334, 22.205], [9.146, 7.023, 23.73], [7.284, 10.149, 17.765], [6.279, 5.27, 18.648], [3.894, 4.17, 21.724], [0.183, 9.364, 19.684], [7.396, 9.421, 21.719], [10.029, 6.484, 18.479], [3.894, 9.42, 21.722], [3.987, 0.966, 17.819], [2.144, 9.465, 23.679], [2.145, 0.335, 22.206], [0.396, 6.698, 21.916], [9.146, 0.335, 22.204], [5.646, 1.774, 23.73], [5.645, 4.216, 23.681], [7.53, 2.614, 17.536], [9.034, 10.444, 20.156], [7.396, 2.919, 23.306], [3.896, 1.448, 21.916], [9.065, 5.509, 19.992], [3.896, 6.696, 21.919], [7.394, 4.171, 21.722], [2.143, 4.215, 23.682], [7.284, 9.226, 19.62], [9.146, 5.584, 22.206], [5.1, 6.69, 17.884], [5.83, 0.103, 19.966], [9.028, 8.307, 18.692], [9.33, 9.465, 16.718], [2.71, 4.568, 18.019], [9.146, 4.213, 23.679], [2.042, 10.377, 19.988], [0.444, 1.235, 14.866], [5.646, 9.465, 23.678], [7.661, 4.116, 19.095], [10.086, 5.043, 15.824], [3.896, 2.919, 23.306], [3.521, 8.424, 19.715], [7.668, 2.396, 15.511], [6.17, 2.641, 11.524], [2.456, 2.075, 14.169], [3.626, 9.941, 14.697], [1.046, 5.542, 14.333], [5.862, 9.243, 15.968], [7.508, 4.39, 11.732], [0.976, 5.283, 17.403], [2.759, 2.093, 11.968], [6.381, 6.858, 13.636], [6.276, 2.725, 19.598], [10.175, 3.147, 15.303], [5.977, 4.61, 15.022], [9.351, 8.006, 13.98], [2.443, 7.996, 15.856], [3.801, 4.753, 14.828], [0.289, 9.649, 15.144]]}, "structure_after_r2SCAN": {"cell_angstrom": [10.5, 10.5, 29.0], "elements": "O O O O O Si O Si O O O O Si O Si O Si O Si O O O O Si O Si Si Si O Si O O O Si O Si Si O Si Si O O Si O O Si O Si O O O O O O O Si Si O O O O Si O O O O O O Si O O Si O O O O Hf O Hf Hf Hf Hf O O O O O O O Hf O O O O O O Hf O Hf Hf O O O O O O Hf O O O O Hf O Hf O O O Hf O Hf O O O O Hf O O O O O Hf Hf Hf O O Hf Hf O O Hf O Hf Hf Hf Ca Bi Ca O O O Ca O O Bi O O O O Bi Ca Bi O", "tags": "111010001010100110011111111010010001111111010010001100111010000001000010112111222221212221211121221211112122112121212222221122122212111112112112111111111111111111", "positions_angstrom": [[4.248, 1.883, 10.292], [2.279, 7.86, 10.025], [4.356, 6.155, 11.742], [7.817, 4.798, 8.035], [9.87, 5.747, 12.172], [1.522, 1.25, 6.284], [5.402, 3.393, 7.778], [4.64, 0.647, 6.415], [8.97, 0.427, 15.892], [2.52, 8.545, 5.464], [3.904, 4.608, 9.806], [1.077, 5.396, 6.765], [4.718, 0.578, 9.534], [9.558, 6.74, 7.996], [8.636, 4.002, 6.878], [8.997, 1.156, 8.747], [0.908, 5.659, 12.722], [3.071, 0.876, 6.17], [10.462, 2.067, 8.637], [4.824, 8.519, 12.689], [1.468, 7.179, 12.556], [8.16, 6.925, 10.076], [2.337, 9.492, 12.19], [8.805, 8.288, 10.769], [9.783, 3.299, 12.165], [1.491, 8.299, 11.393], [8.011, 0.452, 9.825], [1.106, 8.886, 6.181], [8.339, 9.402, 9.702], [4.436, 5.568, 5.783], [0.708, 10.421, 5.721], [0.353, 2.054, 10.22], [4.964, 9.688, 5.781], [10.241, 6.297, 6.576], [1.336, 2.779, 5.678], [6.601, 5.581, 14.924], [3.579, 4.812, 11.373], [8.439, 1.228, 11.228], [3.747, 9.651, 13.097], [9.93, 1.809, 11.611], [1.97, 4.807, 11.774], [9.46, 4.751, 9.889], [2.011, 4.146, 6.311], [10.457, 8.51, 10.906], [1.316, 8.785, 7.808], [4.153, 4.334, 8.262], [0.109, 0.909, 12.736], [5.995, 3.208, 6.254], [0.04, 7.7, 5.798], [4.352, 5.691, 7.404], [8.204, 8.574, 12.215], [5.579, 0.833, 16.146], [7.597, 3.036, 6.148], [9.241, 5.176, 5.909], [3.431, 10.021, 9.538], [8.983, 4.543, 11.453], [4.816, 6.945, 13.079], [9.753, 3.099, 7.62], [3.752, 6.656, 14.25], [5.626, 4.54, 5.389], [3.855, 8.33, 7.703], [4.02, 8.399, 6.073], [4.667, 7.1, 5.337], [5.421, 1.825, 5.649], [1.115, 1.322, 7.829], [6.362, 0.545, 10.018], [2.792, 3.655, 7.664], [5.012, 0.698, 7.999], [2.661, 8.774, 8.725], [3.067, 4.83, 5.269], [4.135, 3.549, 12.239], [8.626, 5.834, 8.964], [4.366, 0.596, 12.668], [3.395, 2.904, 16.518], [1.796, 1.126, 23.743], [3.881, 7.947, 17.38], [1.707, 0.587, 18.401], [3.306, 5.45, 16.55], [7.046, 7.524, 23.316], [1.794, 4.937, 22.221], [0.046, 7.525, 23.319], [0.046, 2.273, 23.318], [7.046, 6.05, 21.928], [5.595, 7.23, 19.417], [0.045, 8.775, 21.734], [7.75, 8.601, 15.227], [0.046, 0.802, 21.929], [5.297, 6.378, 23.742], [0.046, 3.525, 21.736], [5.679, 0.799, 18.44], [8.794, 8.818, 23.69], [0.038, 9.769, 17.954], [3.372, 5.379, 19.092], [0.74, 6.98, 19.302], [8.795, 1.126, 23.742], [1.617, 2.449, 18.827], [3.546, 7.523, 23.32], [7.045, 0.801, 21.928], [3.52, 1.015, 15.821], [5.295, 4.937, 22.22], [9.76, 6.975, 16.54], [6.131, 6.484, 16.194], [1.587, 0.594, 16.368], [8.722, 4.329, 17.406], [1.795, 6.377, 23.745], [8.177, 5.218, 14.797], [5.294, -0.312, 22.218], [8.795, 6.376, 23.744], [7.051, 9.515, 17.765], [6.122, 4.684, 18.331], [3.543, 3.523, 21.737], [-0.106, 8.762, 19.698], [7.045, 8.774, 21.732], [9.702, 5.9, 18.468], [3.544, 8.773, 21.735], [3.662, 0.493, 17.89], [1.793, 8.818, 23.693], [1.795, -0.312, 22.219], [0.046, 6.051, 21.929], [8.796, -0.311, 22.217], [5.295, 1.128, 23.743], [5.295, 3.569, 23.695], [7.521, 1.871, 17.932], [8.722, 9.826, 20.16], [7.045, 2.273, 23.319], [3.546, 0.801, 21.93], [8.732, 4.924, 19.986], [3.545, 6.05, 21.932], [7.043, 3.524, 21.735], [1.792, 3.568, 23.695], [6.991, 8.617, 19.647], [8.796, 4.938, 22.22], [4.886, 6.168, 17.832], [5.545, -0.479, 19.975], [8.716, 7.703, 18.757], [8.94, 8.961, 16.824], [2.439, 4.082, 17.967], [8.795, 3.567, 23.692], [1.707, 9.815, 19.99], [0.269, 0.807, 14.838], [5.296, 8.819, 23.692], [7.326, 3.539, 19.18], [9.869, 4.621, 15.746], [3.546, 2.273, 23.32], [3.222, 7.777, 19.726], [7.591, 1.999, 15.88], [6.134, 2.502, 11.609], [2.348, 1.667, 14.209], [3.555, 9.604, 14.719], [0.87, 5.302, 14.295], [5.614, 8.786, 15.958], [7.436, 4.271, 11.571], [0.735, 4.865, 17.34], [2.713, 1.81, 12.035], [6.289, 6.504, 13.581], [5.697, 2.339, 19.553], [10.032, 2.719, 15.232], [5.701, 4.217, 14.877], [9.152, 7.764, 13.959], [2.271, 7.536, 15.844], [3.553, 4.372, 14.785], [0.037, 9.236, 14.917]]}, "run_times": ["melt and quench of 2 cells with the learned potential PET-MAD, 64 runs (162 atoms): 3,067 to 6,773 s each on 4 vCPUs (AMD EPYC, Intel Xeon).", "r²SCAN relaxation, 128 runs (162 atoms): 112 to 903 s each on 16 vCPUs (AMD EPYC, Intel Xeon).", "HSE06 single point, 4 runs (162 atoms): 463 to 796 s each on 16 vCPUs (AMD EPYC)."]}